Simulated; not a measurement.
{"material": "amorphous SiO₂/largely crystalline HfO₂ with an oxide layer of 75% Gd and 25% Lu", "family": "dipole layers between amorphous silica and largely crystalline hafnia", "design": {"dopant": "Gd", "codopant": "Lu", "share": 25}, "added_cations_1e14_per_cm2": {"Gd": 5.44, "Lu": 1.81}, "method": "Learned potentials made this structure. NEP89 quenched the two films, and PET-MAD relaxed them, and then, with every mass set to 25 u, melted the middle of the stack at 5000 K, held it at 3200 K for 4.5 ps, cooled it to 1400 K in 9 ps and then to 100 K, and relaxed it. r²SCAN in VASP at 420 eV (PAW, Γ point, dipole correction) then relaxed it for up to 12 steps, towards 0.12 eV/Å. Atoms tagged 0 stayed where the potentials put them, and those tagged 2 moved as one body. A threshold shift is the vacuum step of a blank, which is the same stack with a layer of HfO₂, less this stack's. The learned potential is poor for open 4f shells, so it melted Y in place of Gd, and only the DFT relaxation tells the two apart. There Gd is trivalent, with its 4f electrons held in the core, so their levels are left out of the gap. Our DFT code has no PAW file of Eu, Gd or Yb with 4f in the core, so VASP calculated these cells. The undoped ones are our DFT code's.", "check_against_measurements": "This method missed its check: for six elements, differences between mean shifts were 0.32 V off, where 0.25 was allowed and predicting no change gives 0.44. That supports a large change's direction, and not its size. The other quantities are unchecked. Measured with Gd alone, in other stacks: about −0.35 V from a cap of unknown dose, though +0.11 V without the gate's silicon overlayer (Caraveo-Frescas et al., Applied Physics Letters, 2012). No measured shift was compared for Lu.", "limits": "There is no silicon channel, gate metal or fixed charge, and the layer was put at the interface by hand. The potentials have no explicit long-range electrostatics. PET-MAD's energies favour large dipoles more than r²SCAN's do, so it probably exaggerates differences between layers. The slab's free faces can set its gap. The melt's height is fixed by an assumed volume for each oxide, which the added thickness mostly repeats.", "note": "This is one small glass. Its step scatters from glass to glass by 0.6 to 1.2 V, depending on the layer, so only the mean of many is a prediction. A state's shares are of its weight inside VASP's PAW spheres, and another division would give other shares.", "zero_of_the_shifts": "The blank only adds HfO₂ to HfO₂, which should shift nothing, yet its vacuum step lies 0.26 ± 0.05 V from that of the stack with no layer, for an unknown cause. So the zero of these shifts is unsure by about that much, and those from the blank were mostly more negative than the measured ones.", "threshold_shift_of_all_cells_V": {"mean": -0.464, "standard_error": 0.085, "cells": 128, "mean_from_the_stack_with_no_layer": -0.2}, "r2SCAN": {"vacuum_step_hafnia_less_silica_eV": -0.741, "slab_gap_eV": 4.284, "highest_filled_state_shares": {"O": 0.82, "Si": 0.0, "Hf": 0.06, "Gd": 0.12, "Lu": 0.0}, "lowest_empty_state_shares": {"O": 0.15, "Si": 0.0, "Hf": 0.85, "Gd": 0.0, "Lu": 0.0}, "threshold_shift_V": -1.154, "largest_force_left_eV_per_angstrom": 0.178, "dopants": {"Gd": {"effective_coordination_number": 5.15, "oxygen_bond_angstrom": 2.286, "share_of_its_oxygens_on_Si": 0.64, "share_of_its_oxygens_on_Hf": 0.36}, "Lu": {"effective_coordination_number": 4.53, "oxygen_bond_angstrom": 2.174, "share_of_its_oxygens_on_Si": 0.71, "share_of_its_oxygens_on_Hf": 0.14}}, "Si_O_Si_bridges": 38, "oxygens_on_one_Si": 20, "O_O_bonds": 0}, "structure_from_the_learned_potentials": {"cell_angstrom": [10.5, 10.5, 29.0], "elements": "O O O O Si Si O Si Si Si Si O O Si O O O O Si O O O Si O O O Si Si O Si Si Si Si O O O O Si O O O Si O Si O O O O Si O O O O O O Si Si O Si O O O O O Si O O O O Si O O Hf O O O O O O O O O O O O O O Hf O Hf O Hf O O Hf O O O O O Hf Hf O Hf O O O O O Hf O Hf Hf Hf O Hf O Hf O Hf O O O O O O Hf Hf Hf O Hf O O O Hf Hf Hf O O O O Hf Hf O O O O O Gd O Gd Gd Gd O Gd O Gd Lu Lu O O O O O", "tags": "11100110101111110100100100100100010101110111101110000011010011101010010111211112112221122211221212112121222222211222121212121112221211212112111211111111111111111111", "positions_angstrom": [[1.63, 3.258, 10.446], [7.882, 8.044, 15.484], [5.84, 4.391, 18.255], [1.158, 9.436, 7.104], [10.282, 9.322, 7.911], [6.32, 7.981, 15.97], [7.211, 1.155, 11.151], [3.871, 9.848, 6.419], [2.39, 5.26, 13.559], [7.702, 5.45, 6.37], [3.975, 0.149, 9.276], [3.637, 7.177, 10.206], [1.329, 5.93, 10.723], [4.725, 9.639, 13.896], [4.721, 1.852, 11.828], [8.827, 6.742, 12.781], [6.388, 6.367, 6.171], [5.547, 8.296, 14.49], [8.786, 3.986, 8.763], [4.925, 8.612, 6.249], [10.232, 4.565, 9.132], [4.45, 1.598, 8.74], [5.206, 7.167, 6.932], [9.39, 2.243, 12.18], [5.641, 7.363, 8.497], [8.546, 9.056, 5.331], [2.394, 7.033, 11.234], [4.771, 2.083, 7.227], [7.656, 3.997, 5.636], [1.24, 4.624, 9.731], [1.164, 9.407, 5.493], [3.706, 4.853, 7.827], [9.131, 0.048, 5.734], [4.768, 4.971, 9.057], [3.899, 6.18, 6.891], [8.074, 3.444, 10.12], [9.299, 10.493, 7.363], [7.969, 2.565, 11.469], [5.901, 10.011, 12.721], [3.242, 9.502, 13.352], [9.624, 7.906, 7.45], [9.09, 1.056, 16.247], [1.636, 8.482, 11.344], [10.235, 0.964, 12.657], [5.163, 10.182, 10.263], [0.422, 7.996, 5.085], [2.617, 0.193, 10.186], [5.815, 6.07, 11.128], [5.062, 6.445, 9.77], [3.931, 3.467, 6.995], [6.352, 2.299, 7.095], [4.395, 0.877, 6.184], [0.125, 0.099, 5.027], [2.744, 9.601, 5.234], [4.704, 0.383, 14.923], [1.264, 9.812, 10.527], [9.46, 7.758, 5.814], [7.682, 0.543, 15.54], [7.792, 2.586, 6.441], [8.871, 6.288, 5.594], [2.785, 5.086, 15.108], [7.181, 3.356, 12.633], [0.731, 5.247, 13.545], [8.246, 1.367, 5.452], [5.714, 0.62, 11.495], [8.867, 2.793, 7.652], [0.564, 0.515, 11.318], [2.251, 5.004, 8.526], [7.91, 5.144, 7.976], [9.907, 6.25, 13.871], [3.472, 9.816, 8.007], [0.166, 9.392, 9.446], [1.85, 2.358, 18.575], [0.344, 6.064, 19.989], [1.41, 9.581, 23.97], [0.588, 8.301, 18.692], [9.399, 2.527, 15.596], [5.632, 2.68, 20.066], [5.649, 6.309, 19.805], [6.653, 6.083, 23.973], [3.024, 9.579, 20.288], [3.28, 4.69, 18.14], [1.725, 7.831, 22.153], [9.468, 9.586, 23.92], [9.465, 6.09, 23.928], [8.772, 1.371, 17.878], [0.335, 2.548, 20.122], [5.506, 0.833, 23.542], [4.255, 4.34, 21.96], [8.097, 6.086, 22.451], [5.602, 9.49, 20.0], [4.432, 7.937, 19.931], [4.255, 0.833, 21.955], [6.981, 4.335, 22.157], [7.16, 6.021, 18.519], [6.98, 0.834, 22.157], [3.103, 6.051, 20.361], [4.211, 6.093, 23.918], [8.303, 6.058, 20.316], [0.731, 4.17, 18.327], [5.509, 4.335, 23.545], [4.689, 0.762, 19.855], [6.979, 7.835, 22.16], [4.419, 4.416, 19.827], [1.728, 0.833, 22.153], [9.507, 0.834, 21.967], [9.467, 2.584, 23.922], [6.654, 9.585, 23.973], [1.726, 4.337, 22.147], [2.843, 9.582, 22.437], [4.212, 9.586, 23.91], [9.621, 0.936, 19.77], [2.199, 9.566, 18.221], [0.263, 0.833, 23.548], [9.506, 4.337, 21.968], [5.505, 7.834, 23.546], [1.915, 2.568, 16.64], [0.263, 4.334, 23.549], [8.494, 7.507, 18.161], [0.26, 7.832, 23.551], [0.001, 7.696, 14.433], [1.409, 6.079, 23.971], [3.441, 0.761, 18.242], [1.41, 2.586, 23.964], [5.87, 9.177, 16.922], [3.124, 2.705, 20.192], [7.032, 2.746, 18.567], [2.846, 6.084, 22.44], [8.095, 9.585, 22.449], [4.212, 2.585, 23.909], [9.81, 4.289, 19.826], [6.654, 2.584, 23.969], [0.825, 0.54, 18.728], [8.82, 9.613, 20.254], [8.097, 2.584, 22.448], [9.564, 7.737, 19.878], [2.844, 2.586, 22.435], [6.147, 0.952, 18.386], [8.312, 2.555, 20.232], [9.508, 7.831, 21.967], [8.404, 4.394, 18.286], [1.802, 6.137, 18.546], [5.943, 0.648, 16.425], [4.255, 7.833, 21.957], [10.106, 10.333, 16.029], [6.048, 6.537, 16.705], [2.869, 6.605, 12.741], [1.023, 1.353, 13.571], [4.687, 4.635, 16.271], [1.873, 9.139, 16.345], [2.494, 2.073, 11.924], [7.975, 8.607, 13.422], [10.026, 8.067, 16.6], [3.144, 4.042, 12.752], [1.292, 9.662, 14.424], [3.216, 7.731, 18.322], [0.644, 4.164, 16.025], [7.672, 3.704, 14.772], [5.328, 4.431, 12.392], [9.17, 5.258, 14.964], [9.489, 10.159, 13.191], [6.344, 2.778, 16.372], [0.789, 6.273, 16.846], [5.778, 4.736, 14.381]]}, "structure_after_r2SCAN": {"cell_angstrom": [10.5, 10.5, 29.0], "elements": "O O O O Si Si O Si Si Si Si O O Si O O O O Si O O O Si O O O Si Si O Si Si Si Si O O O O Si O O O Si O Si O O O O Si O O O O O O Si Si O Si O O O O O Si O O O O Si O O Hf O O O O O O O O O O O O O O Hf O Hf O Hf O O Hf O O O O O Hf Hf O Hf O O O O O Hf O Hf Hf Hf O Hf O Hf O Hf O O O O O O Hf Hf Hf O Hf O O O Hf Hf Hf O O O O Hf Hf O O O O O Gd O Gd Gd Gd O Gd O Gd Lu Lu O O O O O", "tags": "11100110101111110100100100100100010101110111101110000011010011101010010111211112112221122211221212112121222222211222121212121112221211212112111211111111111111111111", "positions_angstrom": [[1.634, 3.304, 10.49], [7.722, 8.363, 15.47], [5.666, 4.81, 18.413], [1.158, 9.436, 7.104], [10.282, 9.322, 7.911], [6.197, 8.381, 16.062], [7.133, 1.265, 11.189], [3.871, 9.848, 6.419], [2.333, 5.45, 13.612], [7.702, 5.45, 6.37], [3.908, 0.184, 9.288], [3.635, 7.199, 10.169], [1.334, 5.973, 10.708], [4.585, 10.001, 14.013], [4.691, 2.049, 11.856], [8.876, 7.03, 12.719], [6.388, 6.367, 6.171], [5.258, 8.63, 14.683], [8.786, 3.986, 8.763], [4.925, 8.612, 6.249], [10.229, 4.557, 9.144], [4.45, 1.598, 8.74], [5.206, 7.167, 6.932], [9.354, 2.364, 12.074], [5.641, 7.363, 8.497], [8.546, 9.056, 5.331], [2.394, 7.088, 11.201], [4.771, 2.083, 7.227], [7.656, 3.997, 5.636], [1.238, 4.651, 9.74], [1.164, 9.407, 5.493], [3.706, 4.853, 7.827], [9.131, 0.048, 5.734], [4.77, 4.978, 9.054], [3.899, 6.18, 6.891], [8.0, 3.506, 10.096], [9.299, 10.493, 7.363], [7.892, 2.688, 11.48], [5.778, 10.23, 12.822], [3.106, 9.98, 13.409], [9.624, 7.906, 7.45], [8.967, 1.464, 16.375], [1.662, 8.538, 11.29], [10.149, 1.123, 12.694], [5.049, 10.274, 10.364], [0.422, 7.996, 5.085], [2.519, 0.293, 10.127], [5.784, 6.088, 11.143], [5.056, 6.45, 9.768], [3.931, 3.467, 6.995], [6.352, 2.299, 7.095], [4.395, 0.877, 6.184], [0.125, 0.099, 5.027], [2.744, 9.601, 5.234], [4.651, 0.784, 15.0], [1.218, 9.881, 10.546], [9.46, 7.758, 5.814], [7.583, 1.106, 15.524], [7.792, 2.586, 6.441], [8.871, 6.288, 5.594], [2.695, 5.376, 15.177], [7.145, 3.5, 12.663], [0.68, 5.517, 13.587], [8.246, 1.367, 5.452], [5.627, 0.771, 11.54], [8.867, 2.793, 7.652], [0.555, 0.503, 11.471], [2.251, 5.004, 8.526], [7.91, 5.144, 7.976], [9.859, 6.524, 13.895], [3.472, 9.816, 8.007], [0.11, 9.48, 9.458], [1.61, 2.715, 18.781], [0.114, 6.486, 20.131], [1.205, 10.007, 24.103], [0.382, 8.689, 18.85], [9.346, 2.936, 15.78], [5.418, 3.106, 20.202], [5.432, 6.749, 19.922], [6.448, 6.509, 24.105], [2.804, 9.972, 20.451], [3.132, 5.178, 18.255], [1.52, 8.257, 22.286], [9.263, 10.012, 24.053], [9.259, 6.516, 24.06], [8.52, 1.734, 17.992], [0.084, 2.941, 20.261], [5.3, 1.259, 23.674], [4.05, 4.766, 22.093], [7.892, 6.512, 22.583], [5.375, 9.943, 20.078], [4.228, 8.374, 20.083], [4.05, 1.259, 22.088], [6.776, 4.761, 22.29], [6.968, 6.429, 18.681], [6.774, 1.26, 22.289], [2.893, 6.467, 20.505], [4.006, 6.519, 24.051], [8.08, 6.488, 20.459], [0.592, 4.592, 18.538], [5.304, 4.761, 23.677], [4.465, 1.208, 19.987], [6.774, 8.261, 22.292], [4.213, 4.851, 19.952], [1.523, 1.259, 22.286], [9.302, 1.261, 22.099], [9.262, 3.01, 24.054], [6.449, 10.011, 24.105], [1.52, 4.763, 22.28], [2.638, 10.008, 22.569], [4.007, 10.012, 24.042], [9.366, 1.337, 19.922], [1.958, 9.965, 18.414], [0.057, 1.259, 23.68], [9.301, 4.763, 22.1], [5.3, 8.26, 23.678], [1.71, 2.909, 16.859], [0.058, 4.76, 23.681], [8.292, 7.894, 18.29], [0.055, 8.258, 23.684], [-0.08, 7.951, 14.532], [1.204, 6.506, 24.104], [3.136, 1.175, 18.474], [1.205, 3.013, 24.097], [5.932, 9.65, 16.994], [2.903, 3.159, 20.337], [6.824, 3.163, 18.709], [2.64, 6.511, 22.572], [7.89, 10.011, 22.582], [4.007, 3.012, 24.042], [9.62, 4.71, 19.973], [6.448, 3.01, 24.101], [0.551, 0.904, 18.914], [8.591, 10.018, 20.399], [7.892, 3.01, 22.58], [9.345, 8.15, 20.015], [2.639, 3.012, 22.567], [5.816, 1.449, 18.434], [8.083, 2.956, 20.364], [9.302, 8.258, 22.099], [8.219, 4.81, 18.452], [1.624, 6.554, 18.724], [5.889, 1.085, 16.49], [4.049, 8.259, 22.09], [9.91, 10.681, 16.178], [5.895, 6.961, 16.832], [2.88, 6.725, 12.723], [0.865, 1.61, 13.646], [4.616, 5.02, 16.356], [1.712, 9.527, 16.527], [2.448, 2.158, 12.056], [7.849, 8.812, 13.364], [9.833, 8.411, 16.716], [3.065, 4.171, 12.878], [1.151, 9.954, 14.572], [3.018, 8.167, 18.492], [0.543, 4.556, 16.172], [7.607, 3.943, 14.83], [5.253, 4.517, 12.459], [9.053, 5.544, 14.947], [9.346, 10.389, 13.297], [6.272, 3.225, 16.496], [0.66, 6.667, 17.0], [5.723, 4.935, 14.399]]}, "run_times": ["melt and quench of 2 cells with the learned potential PET-MAD, 64 runs (164 atoms): 1,991 to 5,593 s each on 4 vCPUs (AMD EPYC, Intel Xeon).", "r²SCAN relaxation in VASP, 128 runs (164 atoms): 2,190 to 6,919 s each on 16 vCPUs (AMD EPYC, Intel Xeon).", "a step, with no result as it stopped with an error, 8 runs: 3,705 to 4,633 s each on 16 vCPUs (AMD EPYC, Intel Xeon)."]}